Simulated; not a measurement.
{"formula": "SiO2", "space_group": "I-42d", "property": "effective masses", "method": {"name": "r²SCAN without spin–orbit coupling or phonons, as the bare bands' conductivity masses, averaged over each edge's carriers at 300 K", "program": "The DFT code and BoltzTraP2 26.3.1"}, "notes": ["A carrier's mass is the harmonic mean over directions.", "The distance to the next band is the least at one k-point, among the states within 0.1 eV of the edge.", "The remaining notes are on the crystal's structure and ground state.", "A real form can lie above another if it is made at high pressure or temperature. DFT can also misrank two forms, as r²SCAN puts rutile above anatase, and hcp Co above bcc.", "The gap in r²SCAN is typically 20 to 30% too narrow, by our tests."], "caution": "Some of these results are doubtful; see the notes after them.", "values": {"electron_mass_mₑ": 0.56, "electron_masses_by_direction_mₑ": {"in the ab plane": 0.56, "along c": 0.55}, "electron_density_of_states_mass_mₑ": 0.55, "effective_density_of_conduction_states_at_300_K_per_cm3": 1e+19, "conduction_bottom_at": "Γ", "distance_to_the_next_conduction_band_eV": 3.11, "hole_mass_mₑ": 4.3, "hole_masses_by_direction_mₑ": {"in the ab plane": 4.8, "along c": 3.7}, "hole_density_of_states_mass_mₑ": 6.6, "effective_density_of_valence_states_at_300_K_per_cm3": 4.3e+20, "valence_top_at": "Γ", "distance_to_the_next_valence_band_eV": 0.0}, "measured": ["Measured on SiO2 (amorphous): electron mass 0.5 m_e (film, tunnelling effective mass, thermally grown thin oxide, Fowler-Nordheim tunnelling)."], "structure": {"cell": {"a": 4.949, "c": 7.313}, "sites": [["Si", "4a", 0, 0, 0], ["O", "8d", 0.0977, 0.25, 0.125]], "relaxed_in": "r²SCAN", "starting_structure": "a calculated one from the Materials Project"}, "ground_state": {"method": "r²SCAN", "program": "dft", "energy_above_hull_meV_per_atom": 6, "magnetic_order": "none"}, "notes_on_the_results": {"notes": ["Two bands meet at the valence top.", "The remaining notes are on the crystal's structure and ground state.", "The crystal lies 6 meV per atom above another structure of this formula, a measured one (COD 9005017) in space group P3_221."], "on_the_method": {"known_error": "We have no test on bands as narrow as its holes', whose masses depend strongly on the functional, and whose real carriers often hop as small polarons, while in our tests the electrons' masses of 12 semiconductors were 8% off HSE06's."}}, "run_times": {"this_property": ["r²SCAN single point with band energies, 5 runs (6 atoms, 5×5×5 k-mesh): from 4 s (bands at 66 k-points) to 8 s (bands at 320 k-points) on 4 vCPUs (AMD EPYC), summing to 29 s.", "BoltzTraP2, band interpolation and Boltzmann transport (6 atoms, 3 bands, 310 irreducible k-points): 6 s on 4 vCPUs (AMD EPYC).", "Together these used 2.3 vCPU-minutes."]}}